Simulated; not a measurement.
{"formula": "Ni6BP2", "space_group": "P-62m", "property": "electron–phonon coupling and superconductivity", "method": {"name": "Harmonic phonons and their coupling to the electrons by linear response in r²SCAN, without spin–orbit coupling, and then the isotropic Eliashberg equations, with an assumed μ* of 0.13, the conventional value (arXiv:cond-mat/9604124), which we take at the phonons' root mean square energy", "program": "dft", "known_error": "In our tests on 39 superconductors it gave 0.3 to 5.5 times the measured transition temperature, and typically 1.3 times, on 20 its λ was typically 1.5 times the value inferred from experiment, and a few metals that hardly superconduct, or don't, got transitions of up to 12 K."}, "notes": ["The mesh of phonons stands for a supercell 12 Å wide. The electrons' smearing of 0.4 eV, with which the phonons were calculated, can hide a weak charge-density wave. For the sums over the Fermi surface, the phonons and their coupling were interpolated onto a much denser mesh.", "A transition temperature of zero means that none was found down to 0.1 K."], "caution": "Some of these results are doubtful; see the notes after them.", "structure": {"cell": {"a": 5.755, "c": 3.131}, "sites": [["Ni", "3f", 0.3902, 0, 0], ["Ni", "3g", 0.7495, 0, 0.5], ["B", "1a", 0, 0, 0], ["P", "2d", "1/3", "2/3", 0.5]], "relaxed_in": "r²SCAN", "starting_structure": "a guess, made by putting other elements into another crystal's structure, and relaxing or resizing it with learned potentials"}, "values": {"electron_phonon_coupling_lambda": 0.15, "lambda_by_the_element_that_moves": {"Ni": 0.12, "B": 0.01, "P": 0.03}, "three_lowest_branches_share_of_lambda_percent": 32, "most_strongly_coupled_share_of_the_zone_that_gives_half_of_lambda_percent": 39, "superconducting_temperature_K": 0.0, "superconducting_temperature_at_other_mu_star_K": {"0.10": 0, "0.16": 0}, "superconducting_temperature_anisotropic_K": 0.0, "sommerfeld_coefficient_with_phonon_enhancement_mJ_per_K2_per_mol_of_formula_units": 5.2, "states_of_both_spins_at_fermi_level_per_eV_per_atom": 0.21, "plasma_energy_eV": 3.8, "root_mean_square_fermi_speed_1e6_m_per_s": 0.51, "coupling_weighted_logarithmic_mean_phonon_energy_meV": 21, "coupling_weighted_root_mean_square_phonon_energy_meV": 29, "lambda_times_mean_square_phonon_energy_meV2": 130, "phonon_energy_below_which_half_of_lambda_lies_meV": 22, "highest_phonon_energy_meV": 73}, "ground_state": {"method": "r²SCAN", "program": "dft", "energy_above_hull_meV_per_atom": 0, "magnetic_order": "none"}, "notes_on_the_results": {"notes": ["With an eighth of the points on the mesh for the Fermi surface, λ comes out 2% lower. The full mesh's density of states is within 3% of the converged one. The phonons' own mesh wasn't refined."]}, "run_times": {"this_property": ["r²SCAN single point, 2 runs (9 atoms): 8 s (128 k-points) and 19 s (1,296 k-points) on 4 vCPUs (Intel Xeon).", "r²SCAN relaxation (9 atoms, 588 k-points, 6 steps): 37 s on 4 vCPUs (Intel Xeon).", "r²SCAN DFPT electron–phonon coupling with its ground state, Boltzmann resistivity and Eliashberg equations (9 atoms, 432 k-points, 16-point q-mesh, 5,488-point fine k- and q-mesh): 13 min on 60 vCPUs (Intel Xeon).", "Together these used 13 vCPU-hours."]}}